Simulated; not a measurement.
{"formula": "Mn4SnO8", "space_group": "C2/m", "property": "orbital make-up of the electronic states", "method": {"name": "r²SCAN+U (U = 1.7 eV on Mn), with Löwdin's projections of the states", "program": "our DFT code", "known_error": "In our tests on eleven compounds of Cr to Ni, VASP's U, which acts on other orbitals than our DFT code's, gave the d states 1 to 9 points more of the valence edge, in one made the lowest empty state another band's, and moved the d states' centre up by up to 0.4 eV and the anion's p down by up to 0.6 in the five where those were compared, while another choice of orbitals often changes a share by 10 to 60% of itself."}, "notes": ["Our DFT code projects the states on free atoms' orbitals, made orthogonal by Löwdin's method, and our own script averages over energy, so counts and shares are approximate.", "A shell's centre is the mean energy of the middle 80% of its filled states, over all its element's atoms, and its marks are the means around their 10% and 90% points. Its count includes its share of the bonds, so a formally empty shell has one too.", "What a shell has below the lowest energy that is counted, as in the 2s bands of N, O and F, is left out, so its count can be short.", "Energies are from the valence-band top, and states are counted down to −12 eV, or −17 for Sn 5s. A shell may have gaps between its marks, so its centre is a mean and needn't be a level. Weight in a distant band can pull a mark far out, and the centre too.", "The U lowers the filled states of the shell that it acts on and raises the empty ones, so these figures depend on its size.", "The shares of the highest filled and the lowest empty state are means over any states that are degenerate with them. Those within 0.3 eV can differ, since a flatter band nearby can outweigh that state.", "The rest of the states lies in shells that aren't named, such as most elements' outer s, or in no orbital, as between the atoms. Most metals' empty p shells aren't projected on, so their neighbours' counts and shares take in part of that weight.", "These states are calculated without spin–orbit coupling, which would split Sn 5p.", "The remaining notes are on the crystal's structure and ground state.", "In our tests on oxides, the gap in r²SCAN with a U missed measured ones by 0.5 eV on average, and was about as often too wide as too narrow.", "r²SCAN+U can choose the wrong magnetic order, or give one to a crystal that really has none."], "caution": "The crystal's structure or ground state is in some doubt; see the notes after the results.", "structure": {"cell": {"a": 10.165, "b": 5.627, "c": 5.558, "beta": 91.45}, "sites": [["Mn", "4g", 0, 0.2591, 0], ["Mn", "4i", 0.283, 0, 0.443], ["Sn", "2c", 0, 0, 0.5], ["O", "4i", -0.0836, 0, 0.1664], ["O", "4i", 0.5901, 0, 0.84], ["O", "8j", 0.1425, 0.233, 0.3773]], "relaxed_in": "r²SCAN+U (U = 1.7 eV on Mn)", "starting_structure": "a calculated one from the Alexandria database"}, "values": {"filled_shells": {"Mn 3d": {"electrons_per_atom": 4.9, "centre_eV": -3.18, "lower_mark_eV": -5.4, "upper_mark_eV": -0.7}, "Sn 5s": {"electrons_per_atom": 0.6, "centre_eV": -7.04, "lower_mark_eV": -7.6, "upper_mark_eV": -3.7}, "Sn 5p": {"electrons_per_atom": 0.9, "centre_eV": -4.81, "lower_mark_eV": -6.0, "upper_mark_eV": -2.4}, "O 2p": {"electrons_per_atom": 5.1, "centre_eV": -3.07, "lower_mark_eV": -5.5, "upper_mark_eV": -0.9}}, "shares_within_0.3_eV_of_the_valence_band_top_percent": {"O 2p": 54, "Mn 3d": 41, "the rest": 4}, "shares_within_0.3_eV_of_the_conduction_band_bottom_percent": {"Mn 3d": 55, "O 2p": 38, "Sn 5p": 1, "the rest": 6}, "shares_of_the_highest_filled_state_percent": {"O 2p": 58, "Mn 3d": 38, "the rest": 3}, "shares_of_the_lowest_empty_state_percent": {"Mn 3d": 57, "O 2p": 34, "Sn 5p": 1, "Sn 5s": 1, "the rest": 7}}, "ground_state": {"method": "r²SCAN+U", "program": "our DFT code", "energy_above_hull_meV_per_atom": 92, "magnetic_order": "antiferromagnetic"}, "notes_on_the_results": {"notes": ["The remaining notes are on the crystal's structure and ground state.", "The crystal's relaxation moved far from the starting structure.", "In its magnetic order, a distortion strains the crystal by up to 0.2%, which is averaged out in the structure that is given.", "The electrons with a U may settle in several states, and this is the lowest that a search found in this cell."]}, "run_times": {"this_property": ["Our DFT code, r²SCAN+U single point with density of states (13 atoms, 5×5×5 k-mesh, 1,210-point k-mesh for the density of states, spin-polarised): 2.6 min on 16 vCPUs (AMD EPYC)."]}}